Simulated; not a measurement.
{"formula": "SrMgIn4", "space_group": "Immm", "property": "Bader charges", "method": {"name": "r²SCAN, with Bader's analysis of the density", "program": "our DFT code", "known_error": "In our tests on over 100 crystals, our DFT code's and VASP's mean charges of an element differed by 0.01 e in the median, and by about 0.3 e at most, in perchlorates, where our DFT code's match a calculation with all the electrons."}, "notes": ["A Bader charge is not an oxidation state: in a salt it's usually smaller, and in an alloy it also counts how the atoms share the space.", "Our own script averages the atoms' charges, and gives any maximum of the density on a bond between two like atoms of a non-metal or metalloid to those atoms.", "Electrons between the atoms, as in an electride, count as an atom's unless the density has a maximum there."], "structure": {"cell": {"a": 4.678, "b": 7.8, "c": 9.102}, "sites": [["Sr", "2a", 0, 0, 0], ["Mg", "2d", 0.5, 0, 0.5], ["In", "8l", 0, 0.1949, 0.3383]], "relaxed_in": "r²SCAN", "starting_structure": "a calculated one from the Alexandria database"}, "values": {"mean_charges_e": {"Sr": 1.34, "Mg": 1.37, "In": -0.68}, "mean_basin_volumes_Å3": {"Sr": 21.3, "Mg": 9.8, "In": 33.7}}, "ground_state": {"method": "r²SCAN", "program": "our DFT code", "energy_above_hull_meV_per_atom": 35, "magnetic_order": "none"}, "run_times": {"this_property": ["Our DFT code, r²SCAN single point with Bader charges (6 atoms, 576 k-points): 17 s on 4 vCPUs (AMD EPYC)."]}}